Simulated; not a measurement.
{"formula": "Pb2ZnNiO6", "space_group": "R3", "property": "magnetic ground state among collinear orders", "method": {"name": "r²SCAN+U (U = 2.4 eV on Ni)", "program": "dft", "known_error": "On oxides and halides with a U in our tests, it told rightly whether a magnet has a net moment or is an antiferromagnet in 158 of 184, missed measured ordered moments by 0.3 μB on average, and gave an order to 10 of 11 that really have none. Its competing phases and elements may have used any of our builds. Put on one zero, their energies agreed within 0.13 meV per atom in nine of ten, but about one magnetic run in fifty ended in another state."}, "notes": ["The moments are spins alone, and a site's is that within a sphere whose radius is about 0.4 of its atom's shortest bond.", "A label such as O1 counts that element's sites, in the structure's order.", "The values with spin–orbit coupling rest on a further run, with no atom moved and the spins started along c. All the others leave it out.", "The ground state's two gaps alone don't show whether spin–orbit coupling has inverted the bands."], "caution": "Some of these results are doubtful; see the notes after them.", "values": {"magnetic_order": "antiferromagnetic", "kind_of_order_is_decided_in_this_method": false, "net_moment_μB_per_formula_unit": 0.0, "site_moments_μB": {"Ni": [1.69, -1.69], "O1": [0.03, -0.03], "O2": [0.04, -0.04]}, "with_spin_orbit": {"sizes_of_spin_moments_μB": {"Ni": 1.68}}, "without_it_on_the_same_k_points": {"sizes_of_spin_moments_μB": {"Ni": 1.69}}, "list_of_orders": [{"order": "the ground state's order (spins opposed in 2/3 of the Ni–Ni pairs at 5.41 Å and 2/3 at 5.69 Å)", "energy_meV_per_magnetic_atom": -1.7}, {"order": "spins opposed in none of the Ni–Ni pairs at 5.41 Å and all at 5.69 Å", "energy_meV_per_magnetic_atom": -1.7}, {"order": "spins opposed in 2/3 of the Ni–Ni pairs at 5.41 Å and 1/3 at 5.69 Å", "energy_meV_per_magnetic_atom": -1.1}, {"order": "parallel spins", "energy_meV_per_magnetic_atom": 0}]}, "structure": {"cell": {"a": 5.406, "c": 14.272}, "sites": [["Pb", "3a", 0, 0, 0], ["Pb", "3a", 0, 0, 0.4957], ["Zn", "3a", 0, 0, 0.2175], ["Ni", "3a", 0, 0, 0.7075], ["O", "9b", 0.045, 0.6913, 0.7755], ["O", "9b", 0.0474, 0.3622, 0.2764]], "relaxed_in": "r²SCAN+U (U = 2.4 eV on Ni)", "starting_structure": "a calculated one from the Alexandria database"}, "ground_state": {"method": "r²SCAN+U", "program": "dft", "energy_above_hull_meV_per_atom": 9}, "notes_on_the_results": {"notes": ["By their coarse meshes of k-points, the list's energies can be several meV off.", "The magnetic order is undecided, since the lowest states are too close to rank with confidence. One of them has a net moment of 2.0 μB per formula unit, and the values are for another. Spins are opposed in 2/3 of the Ni–Ni pairs at 5.41 Å and in 2/3 at 5.69 Å. The spins form alternating (012) layers, 3.9 Å apart.", "This is the lowest state found from five collinear starts. The list's distances and energies, per Ni, are from rougher runs with fewer k-points, on the structure relaxed from parallel spins. With the full k-points, and relaxed only where that promised a gain, this state lies 1.8 meV per Ni below parallel spins. Relaxing this order promised next to no gain, so its structure is the one to which the parallel start relaxed. The list leaves out the state without moments, which lies at +2138.", "The electrons with a U may settle in several states, and this is the lowest that a search found in this cell.", "The crystal comes out as a metal with its U, which suits insulators: a U favours moments, and an order of charges or orbitals that would open a gap can be missed."]}}